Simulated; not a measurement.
{"formula": "SrCa5S6", "space_group": "C2/m", "property": "point defect", "of": {"defect": "interstitial Ca"}, "method": {"name": "DD-RSH-CAM supercell at one k-point, with the atoms held where r²SCAN left them after a search in PBEsol, and corrected for its size", "program": "VASP 6.6.1, with our DFT code for the band gap and the permittivities, and pydefect 0.10.1 for the correction"}, "notes": ["Charges from +2 to 0 were calculated, in a supercell of 48 atoms whose images lie 10.8 Å apart. There, at one mean-value k-point, away from Γ, VASP relaxed seven defect structures with PBEsol, and then, with r²SCAN, the best at each charge that the defect held. A relaxation stops, often at its first step in the second functional, once it is predicted to gain under 4 meV more in the first or 8 meV in the second, and that gain is counted. One that runs out of steps may have up to 50 meV left. The size correction (after Kumagai and Oba) uses a static permittivity of 11.0.", "VASP then ran DD-RSH-CAM on four of the defect's structures and on the perfect cell, with the atoms held. Those are the states that were stable in r²SCAN or might become so, and the hybrid hasn't tested any other charge. The valence-band top is the perfect cell's highest level, moved by r²SCAN's step from its k-point to the true top, and the gap of 4.2 eV is DD-RSH-CAM's by our DFT code. DD-RSH-CAM's share of exact exchange falls from 100% at short range to 22% at long range, which is the inverse of the crystal's electronic permittivity, and is half way between at 0.4 Å.", "Only its likeliest places were calculated, so a lower one may have been missed.", "The remaining notes are on the crystal's structure and ground state.", "The gap in r²SCAN is typically 20 to 30% too narrow, by our tests."], "caution": "Some of these results are doubtful; see the notes after them.", "values": {"stable_charges": null, "transition_levels": null}, "structure": {"cell": {"a": 7.053, "b": 12.215, "c": 7.05, "beta": 109.49}, "sites": [["Sr", "2a", 0, 0, 0], ["Ca", "2d", 0, 0.5, 0.5], ["Ca", "4g", 0, 0.3331, 0], ["Ca", "4h", 0, 0.1664, 0.5], ["S", "4i", 0.2561, 0, 0.7447], ["S", "8j", 0.2446, 0.3294, 0.746]], "relaxed_in": "r²SCAN", "starting_structure": "a calculated one from the Alexandria database"}, "ground_state": {"method": "r²SCAN", "program": "our DFT code", "energy_above_hull_meV_per_atom": 10, "magnetic_order": "none"}, "notes_on_the_results": {"notes": ["Its levels in DD-RSH-CAM aren't settled, since at a charge of +1 a carrier has a wide orbital, which in so small a cell gains up to 0.4 eV too much by exchange with itself.", "Counting from the valence-band top, the study from r²SCAN's energies, in HSE06's gap of 3.4 eV, has (+2/+1) shallow, about 0.19 eV from the conduction-band bottom by a hydrogen-like model; (+1/0) shallow, about 0.048 eV from the conduction-band bottom by a hydrogen-like model.", "These further numbers aren't settled. By DD-RSH-CAM's own states, at +2, +1 and 0, (+2/+1) lies 0.51 eV below the conduction-band bottom. The energy of so spread an electron depends on the cell. At its one k-point, the perfect crystal's lowest empty level lies 0.50 eV above the conduction-band bottom, and the electron gains up to 0.38 eV by exchange with itself."], "on_the_method": {"known_error": "This sort of defect wasn't checked systematically, but donors' levels deeper than 0.1 eV were 0.4 eV from measured ones on average, and anion vacancies' 0.2 eV."}}, "run_times": {"this_property": ["Our DFT code, r²SCAN DFPT permittivity and Born charges with their ground state (12 atoms, 36 k-points, further k-points of its own for the field's response): 18 s on 16 vCPUs (AMD EPYC).", "Our DFT code, RPA@r²SCAN dielectric matrix at one q-point with its ground state (12 atoms, 3 k-points, 1,194 empty bands, 150 eV screening cutoff): 31 s on 16 vCPUs (Intel Xeon).", "Our DFT code, DD-RSH-CAM single point (12 atoms, 36 k-points): 68 s on 16 vCPUs (Intel Xeon).", "Our DFT code, DD-RSH-CAM's screened stand-in single point with band energies (12 atoms, 36 k-points, bands at 1 k-point): 73 s on 16 vCPUs (Intel Xeon).", "Our DFT code, r²SCAN single point (12 atoms, 36 k-points): 7 s on 4 vCPUs (AMD EPYC).", "Our DFT code, HSE06 single point with band energies (12 atoms, 36 k-points, bands at 1 k-point): 30 s on 16 vCPUs (AMD EPYC).", "Our DFT code, r²SCAN single point with band energies (12 atoms, 4×4×4 k-mesh, bands at 4 k-points): 8 s on 4 vCPUs (AMD EPYC).", "Our DFT code, r²SCAN DFPT Γ-point phonons, permittivity and Born charges with their ground state (12 atoms, 36 k-points, further k-points of its own for the field's response): 26 s on 16 vCPUs (AMD EPYC).", "pydefect, finite-size charge corrections, 10 runs: 2 to 4 s each on 4 vCPUs, summing to 28 s.", "Its runs, timed or not, include those on the perfect crystal, and the semilocal search for the defect's structures."]}}